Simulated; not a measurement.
{"formula": "GdAgO2", "space_group": "P6_3/mmc", "property": "orbital make-up of the electronic states", "method": {"name": "r²SCAN, with Löwdin's projections of the states", "program": "our DFT code", "known_error": "In our tests on 61 crystals, our DFT code and VASP agreed within 0.05 eV on a centre and 1 point on a share nine times in ten, but another choice of orbitals often changes a share by 10 to 60% of itself, and typically moves a centre by 0.1 eV, or by 0.3 for an early metal's d and 0.7 for a metal's p."}, "notes": ["Our DFT code projects the states on free atoms' orbitals, made orthogonal by Löwdin's method, and our own script averages over energy, so counts and shares are approximate.", "A shell's centre is the mean energy of the middle 80% of its filled states, over all its element's atoms, and its marks are the means around their 10% and 90% points. Its count includes its share of the bonds, so a formally empty shell has one too.", "What a shell has below the lowest energy that is counted, as in the 2s bands of N, O and F, is left out, so its count can be short.", "r²SCAN puts Gd's filled 4f states about 3 eV too high, and its empty ones too low.", "Energies are from the valence-band top, and states are counted down to −12 eV. A shell may have gaps between its marks, so its centre is a mean and needn't be a level. Weight in a distant band can pull a mark far out, and the centre too.", "The shares of the highest filled and the lowest empty state are means over any states that are degenerate with them. Those within 0.3 eV can differ, since a flatter band nearby can outweigh that state.", "The d shell of Gd is wide enough to take in part of the neighbours' states, so its weight in the filled states can be too high.", "These states are calculated without spin–orbit coupling, which would split Gd 4f.", "The remaining notes are on the crystal's structure and ground state.", "The gap in r²SCAN is typically 20 to 30% too narrow, by our tests.", "r²SCAN can choose the wrong magnetic order, or give one to a crystal that really has none."], "caution": "Some of these results are doubtful; see the notes after them.", "values": {"filled_shells": {"Ag 4d": {"electrons_per_atom": 9.7, "centre_eV": -2.48, "lower_mark_eV": -4.0, "upper_mark_eV": -0.7}, "Gd 5d": {"electrons_per_atom": 1.2, "centre_eV": -2.7, "lower_mark_eV": -4.3, "upper_mark_eV": -0.9}, "Gd 4f": {"electrons_per_atom": 7.1, "centre_eV": -2.43, "lower_mark_eV": -2.9, "upper_mark_eV": -1.8}, "O 2p": {"electrons_per_atom": 4.9, "centre_eV": -2.33, "lower_mark_eV": -4.2, "upper_mark_eV": -0.5}}, "shares_within_0.3_eV_of_the_valence_band_top_percent": {"O 2p": 40, "Ag 4d": 39, "Gd 4f": 4, "Gd 5d": 2, "the rest": 14}, "shares_within_0.3_eV_of_the_conduction_band_bottom_percent": {"Ag 4d": 19, "O 2p": 17, "Gd 4f": 1, "Gd 5d": 1, "the rest": 62}, "shares_of_the_highest_filled_state_percent": {"Ag 4d": 47, "O 2p": 32, "Gd 4f": 3, "the rest": 19}, "shares_of_the_lowest_empty_state_percent": {"Ag 4d": 21, "O 2p": 14, "Gd 5d": 1, "the rest": 65}}, "structure": {"cell": {"a": 3.58, "c": 12.41}, "sites": [["Ag", "2c", "1/3", "2/3", 0.25], ["Gd", "2a", 0, 0, 0], ["O", "4f", "1/3", "2/3", 0.0845]], "relaxed_in": "r²SCAN", "starting_structure": "a calculated one from the Open Quantum Materials Database"}, "ground_state": {"method": "r²SCAN", "program": "our DFT code", "energy_above_hull_meV_per_atom": 4, "magnetic_order": "antiferromagnetic"}, "notes_on_the_results": {"notes": ["The rest of the states lies in shells that aren't named, such as most elements' outer s, or in no orbital, as between the atoms. At the conduction-band bottom it is so large that the named shells are a poor description. Most metals' empty p shells aren't projected on, so their neighbours' counts and shares take in part of that weight."]}, "run_times": {"this_property": ["Our DFT code, r²SCAN single point with density of states (16 atoms, 84 k-points, 720-point k-mesh for the density of states, spin-polarised): 73 s on 16 vCPUs (Intel Xeon)."]}}